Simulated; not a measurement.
{"formula": "Rb3PaU3Se8", "space_group": "R-3m", "property": "refractive index and optical absorption", "method": {"name": "r²SCAN+rVV10 by independent particles, moved to HSE06's gap, without excitons, local fields, phonons or spin–orbit coupling", "program": "dft"}, "notes": ["The remaining notes are on the crystal's structure and ground state.", "Few compounds of Pa have been made, so a missing competing phase is likelier than usual.", "A partly filled 5f shell has several states in r²SCAN, and a calculation can end in one that is up to 0.1 eV per atom above the lowest, with another gap and another ranking of the magnetic orders.", "The ground state's moments on protactinium and uranium are the spins alone, without the orbital moments that spin–orbit coupling brings. The real moments on protactinium and uranium, and their order, may be quite different, or they may vanish.", "r²SCAN puts the filled 5f levels of protactinium and uranium too high and the empty ones too low, so the real gap may be much wider than r²SCAN's.", "r²SCAN+rVV10 can choose the wrong magnetic order, or give one to a crystal that really has none."], "caution": "Some of these results are doubtful; see the notes after them.", "structure": {"cell": {"a": 8.534, "c": 24.054}, "sites": [["Rb", "9d", 0.5, 0, 0.5], ["Pa", "3a", 0, 0, 0], ["U", "9e", 0.5, 0, 0], ["Se", "6c", 0, 0, 0.2659], ["Se", "18h", 0.1636, 0.8364, 0.0658]], "relaxed_in": "r²SCAN+rVV10", "starting_structure": "a calculated one from the Alexandria database"}, "values": {"refractive_index_at_589_nm": null, "onset_of_direct_absorption_at_1_per_μm_eV": null}, "ground_state": {"method": "r²SCAN+rVV10", "program": "dft", "energy_above_hull_meV_per_atom": 10, "magnetic_order": "ferromagnetic", "kind_of_order_is_decided_in_this_method": false}, "notes_on_the_results": {"notes": ["The unshifted direct gap is under 0.15 eV. The dipoles grow as one over that gap, and a shift doesn't shrink them, so the absorption near the edge can be far too high. So none of the figures in these notes is given as a value.", "Optical spectrum by independent particles, in the DFT code with r²SCAN+rVV10, without excitons, local fields, phonons or spin–orbit coupling. Every transition is moved up by 0.60 eV, which makes the least direct gap 0.67 eV, as in HSE06. That is also its band gap.", "The transition across r²SCAN+rVV10's least direct gap, at Γ, is forbidden or nearly so: its Kane energy 2|p|²/m is under 0.01 eV. The first one at that point whose mean Kane energy is 1 eV or more lies 2.74 eV higher.", "Averaged over polarisations, absorption reaches 1 per μm (10⁴ cm⁻¹) at 0.79 eV, which is 0.12 eV above the band gap of 0.67 eV, and 10 per μm at 1.13 eV. At 589 nm (2.10 eV) it is 14 per μm.", "Some polarisation reaches 1 per μm at 0.78 eV, and at 1.09 eV all of them do, a spread of 0.31 eV. By axis, it is first reached at 0.78 eV across c and 1.09 eV along c.", "Up to 8 eV, the mean ε₂, smoothed by 0.1 eV, has peaks of 7.4 at 1.3 eV, 5.8 at 4.4 eV and 5.6 at 5.2 eV.", "With the ions held, the mean permittivity is 7.96 in the static limit, for a long-wave index of 2.82 and a birefringence of 0.869. At 589 nm the mean refractive index is 1.98 (1.91 across c and 2.25 along c), with a birefringence of 0.338. That photon's energy lies above the direct gap, so the index there is the real part of a complex one, and can change fast with the wavelength. The mean index rises by 0.0075 from 656 to 486 nm, for an Abbe number of 128.5, which doesn't count, since the crystal absorbs at or near those wavelengths.", "Sunlight (AM1.5G) offers 61.1 mA/cm² above the band gap of 0.67 eV, of which a film 500 nm thick on a mirror, with no reflection at its front, absorbs 55.4. With only the radiative loss of a perfect absorber with that gap, the film's efficiency would be 20.1%.", "The shift exceeds the gap that it corrects, so the strength of the absorption near the edge is uncertain. In a magnet one shift for all transitions is crude, and those within an ion's own shell, which colour many such crystals, are missing. With Pa and uranium, spin–orbit coupling could lower the edge by anything from almost nothing to about 1.2 eV, and no value from this spectrum is corrected for that. If p, d or f levels of Pa and uranium form a band edge, spin–orbit coupling mixes them, which can brighten a weak or forbidden transition, though not one that parity forbids, and can shrink the spread between polarisations. r²SCAN+rVV10 misplaces the f levels of Pa and uranium, so the transitions from or to them are unreliable.", "The remaining notes are on the crystal's structure and ground state.", "The magnetic order is undecided, since the lowest states are too close to rank with confidence."], "on_the_method": {"known_error": "Our tests don't cover a spectrum that fails its checks."}}, "run_times": {"this_property": ["HSE06 single point with band energies, 2 runs (15 atoms, 16 k-points, spin-polarised): 13 min (bands at 2 k-points) and 19 min (bands at 3 k-points) on 16 vCPUs (Intel Xeon).", "HSE06 single point with band energies (15 atoms, 16 k-points, bands at 2 k-points, spin-polarised): 2.9 min on 32 vCPUs (Intel Xeon).", "PBEsol+U single point, 2 runs (15 atoms, 9 k-points, spin-polarised): 54 s to 9.1 min each on 4 vCPUs (Intel Xeon).", "PBEsol+U search for the lowest filling of the orbitals (15 atoms, 9 k-points, spin-polarised, light settings): 2.4 min on 4 vCPUs (Intel Xeon).", "r²SCAN+rVV10 single point with independent-particle optics (15 atoms, 256 k-points, 135 empty bands, k·p interpolation between the k-points, spin-polarised): 39 min on 32 vCPUs (Intel Xeon).", "r²SCAN+rVV10 single point with independent-particle optics (15 atoms, 256 k-points, 1 k-point for the optics, 69 empty bands, spin-polarised): 12 min on 16 vCPUs (Intel Xeon).", "Together these used 35 vCPU-hours."]}}